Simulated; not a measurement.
{"formula": "CaMg14Hf", "space_group": "P-6m2", "property": "orbital make-up of the electronic states", "method": {"name": "r²SCAN, with Löwdin's projections of the states", "program": "our DFT code", "known_error": "In our tests on 61 crystals, our DFT code and VASP agreed within 0.05 eV on a centre and 1 point on a share nine times in ten, but another choice of orbitals often changes a share by 10 to 60% of itself, and typically moves a centre by 0.1 eV, or by 0.3 for an early metal's d and 0.7 for a metal's p."}, "notes": ["Our DFT code projects the states on free atoms' orbitals, made orthogonal by Löwdin's method, and our own script averages over energy, so counts and shares are approximate.", "A shell's centre is the mean energy of the middle 80% of its filled states, over all its element's atoms, and its marks are the means around their 10% and 90% points. Its count includes its share of the bonds, so a formally empty shell has one too.", "Energies are from the Fermi level, and states are counted down to −17 eV. A shell may have gaps between its marks, so its centre is a mean and needn't be a level. Weight in a distant band can pull a mark far out, and the centre too.", "Densities of states are of both spins, and are converged to about 5%, except beside narrow peaks and in dips. Those at the Fermi level are averaged over about 0.1 eV, so beside a steep edge they take in its tail.", "The empty d shell of Ca is projected on for the shares, and not for the counts.", "The d shell of Ca is wide enough to take in part of the neighbours' states, so its weight at the Fermi level can be too high.", "These states are calculated without spin–orbit coupling, which would split Hf 5d."], "caution": "Some of these results are doubtful; see the notes after them.", "values": {"filled_shells": {"Hf 5d": {"electrons_per_atom": 4.0, "centre_eV": -1.15, "lower_mark_eV": -3.0, "upper_mark_eV": -0.2}}, "states_at_the_fermi_level_per_eV_per_atom": 0.51, "mean_states_per_eV_per_atom_in_ranges_from_the_fermi_level": {"−1.5 to 0 eV": 0.51, "−0.3 to 0 eV": 0.53, "0 to 0.3 eV": 0.52, "0 to 1.5 eV": 0.53}, "shares_at_the_fermi_level_percent": {"Hf 5d": 27, "Ca 3d": 9, "the rest": 64}, "states_at_the_fermi_level_per_eV_per_atom_of_its_element": {"Ca 3d": 0.76, "Hf 5d": 2.18}}, "structure": {"cell": {"a": 6.498, "c": 10.262}, "sites": [["Ca", "1a", 0, 0, 0], ["Mg", "2h", "1/3", "2/3", 0.247], ["Mg", "3j", 0.5042, 0.4958, 0], ["Mg", "3k", 0.5008, 0.4992, 0.5], ["Mg", "6n", 0.8336, 0.1664, 0.2592], ["Hf", "1b", 0, 0, 0.5]], "relaxed_in": "r²SCAN", "starting_structure": "a calculated one from the Alexandria database"}, "ground_state": {"method": "r²SCAN", "program": "our DFT code", "energy_above_hull_meV_per_atom": 88, "magnetic_order": "none"}, "notes_on_the_results": {"notes": ["Within 1.5 eV of the Fermi level the density of states, per eV and atom and averaged over about 0.1 eV, is highest (0.63) at +1.15 eV. Within 1.5 eV of the Fermi level it is lowest (0.43) at −0.40 eV.", "The rest of the states lies in shells that aren't named, such as most elements' outer s, or in no orbital, as between the atoms. At the Fermi level it is so large that the named shells are a poor description. Most metals' empty p shells aren't projected on, so their neighbours' counts and shares take in part of that weight.", "The remaining notes are on the crystal's structure and ground state.", "Learned potentials relaxed some other structures of this formula and put them higher, and DFT didn't calculate them, so one may still be lower."]}, "run_times": {"this_property": ["Our DFT code, r²SCAN single point with density of states, 2 runs (16 atoms, 196 k-points, 1,008-point k-mesh for the density of states): 59 to 83 s each on 16 vCPUs (Intel Xeon).", "Of these, the runs added for the analysis of the shells (methods run: r²SCAN) used 22 vCPU-minutes.", "Of these, the runs added for the analysis of the Fermi level (methods run: r²SCAN) used 16 vCPU-minutes.", "A calculation may also rest on runs that weren't added for it."]}}